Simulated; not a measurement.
{"formula": "TaCo2", "space_group": "Fd-3m", "property": "a calculation that gave no result", "of": "relaxed structure and ground state", "method": {"name": "LAK", "program": "VASP 6.6.1", "in_general": "The crystal is relaxed with density functional theory in VASP, a plane-wave PAW code, using LAK, a meta-GGA functional, with spin. DFT starts from a learned potential's guess (PET-MAD or PET-OMat) where that lies near the starting structure, and from the starting structure too where the guess goes far. A few collinear magnetic orders are tried wherever a moment survives, and the relaxation keeps the starting symmetry unless such an order lowers it. All this is at 0 K, for perfectly ordered crystals, without zero-point energy, spin–orbit coupling, a Hubbard U or long-range dispersion forces. VASP gives the energies, forces and stresses, and our own optimiser moves the atoms and the cell, with the stress corrected for the finite cutoff."}, "notes": ["Its times may leave out other runs that it had begun."], "structure": {"relaxed_in": null, "starting_structure": "a measured one from the Crystallography Open Database", "before_relaxation": {"space_group": "Fd-3m", "origin_choice": 2, "cell": {"a": 6.71}, "sites": [["Ta", "8a", 0.125, 0.125, 0.125], ["Co", "16d", 0.5, 0.5, 0.5]]}}, "notes_on_the_results": {"notes": ["The electrons did not reach self-consistency."]}, "run_times": {"this_calculation": ["VASP, LAK single point, with its SCF unconverged, 2 runs (6 atoms, 4×4×4 k-mesh, spin-polarised, light settings): 7.0 to 8.9 min each on 4 vCPUs (AMD EPYC).", "VASP, check of an input that wasn't run, unfinished: 2 s on 4 vCPUs (AMD EPYC).", "Together these used 64 vCPU-minutes."]}}